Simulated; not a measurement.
{"formula": "KZnMnCl5", "space_group": "C2/c", "property": "electric field gradients and quadrupole couplings", "method": {"name": "r²SCAN+U+rVV10 (U = 1.7 eV on Mn)", "program": "dft", "known_error": "In our tests on 74 crystals, none a known magnet or with a U, 83 quadrupole couplings lay typically 10% from the measured ones, but small ones can be far off, and in four salts with nearly degenerate d orbitals Fe's Mössbauer splittings were mostly 1.6 to 3 times too large."}, "notes": ["The gradients are for atoms at rest. Vzz is the tensor's principal value of largest size. A coupling is the size of eQVzz/h, for the isotope's tabulated quadrupole moment Q (Stone, IAEA, INDC(NDS)-0833, 2021). A site's number counts its element's sites in the structure's order.", "The gradients are those of the magnetic state, whose order, uneven filling of the orbitals or slight distortion can give a site a gradient or an asymmetry that the structure's symmetry forbids. Where it makes a site's atoms differ, the largest is given. An NQR line leaves out the hyperfine field of that order, which would split it.", "The remaining notes are on the crystal's structure and ground state.", "In our tests on five chlorides and bromides, the gap in r²SCAN with a U was up to 1.5 eV too narrow.", "r²SCAN+U+rVV10 can choose the wrong magnetic order, or give one to a crystal that really has none."], "caution": "Some of these results are doubtful; see the notes after them.", "values": {"sites": {"K": {"Vzz_1e21_V_per_m2": 1.98, "asymmetry": 0.13, "isotope": "39K", "quadrupole_coupling_size_MHz": 2.88, "highest_NQR_line_MHz": 1.45}, "Zn": {"Vzz_1e21_V_per_m2": -1.28, "asymmetry": 0.83, "isotope": "67Zn", "quadrupole_coupling_size_MHz": 3.78, "highest_NQR_line_MHz": 1.03}, "Mn": {"Vzz_1e21_V_per_m2": -4.32, "asymmetry": 0.37, "isotope": "55Mn", "quadrupole_coupling_size_MHz": 34.5, "highest_NQR_line_MHz": 10.1}, "Cl1": {"Vzz_1e21_V_per_m2": 9.3, "asymmetry": 0.46, "Vzz_axis": "along c", "isotope": "35Cl", "quadrupole_coupling_size_MHz": 18.4, "highest_NQR_line_MHz": 9.5}, "Cl2": {"Vzz_1e21_V_per_m2": 10.3, "asymmetry": 0.44, "Vzz_axis": "at 15° to its shortest bond (to Zn)", "isotope": "35Cl", "quadrupole_coupling_size_MHz": 20.4, "highest_NQR_line_MHz": 10.5}, "Cl3": {"Vzz_1e21_V_per_m2": 11.0, "asymmetry": 0.28, "Vzz_axis": "towards a neighbouring Zn", "isotope": "35Cl", "quadrupole_coupling_size_MHz": 21.8, "highest_NQR_line_MHz": 11.0}}}, "structure": {"cell": {"a": 8.501, "b": 11.373, "c": 9.056, "beta": 112.07}, "sites": [["K", "4e", 0, 0.3467, 0.25], ["Zn", "4e", 0, 0.6856, 0.25], ["Mn", "4a", 0, 0, 0], ["Cl", "4e", 0, 0.0771, 0.25], ["Cl", "8f", 0.1182, 0.2043, 0.6118], ["Cl", "8f", 0.1871, 0.4296, 0.9428]], "relaxed_in": "r²SCAN+U+rVV10 (U = 1.7 eV on Mn)", "starting_structure": "a calculated one from the Alexandria database"}, "ground_state": {"method": "r²SCAN+U+rVV10", "program": "dft", "energy_above_hull_meV_per_atom": 9, "magnetic_order": "antiferromagnetic"}, "notes_on_the_results": {"notes": ["By Löwdin's projections, Cl1's p orbital along the axis of Vzz holds 1.80 electrons, and the two across it 1.94 each on average; Cl2's p orbital along the axis of Vzz holds 1.81 electrons, and the two across it 1.94 each on average; Cl3's p orbital along the axis of Vzz holds 1.80 electrons, and the two across it 1.95 each on average. These counts move charge from anions to cations, so they compare only between sites with like neighbours, and to about 0.03 electron. In our tests an imbalance of under 0.2 electron followed the gradient poorly.", "Where the asymmetry is near 1, Vzz's sign and axis say little."]}, "run_times": {"this_property": ["r²SCAN+U+rVV10 single point with electric field gradients (32 atoms, 48 k-points, spin-polarised): 42 s on 16 vCPUs (AMD EPYC).", "r²SCAN+U+rVV10 single point (32 atoms, 48 k-points, spin-polarised): 47 s on 16 vCPUs (AMD EPYC).", "Together these used 24 vCPU-minutes."]}}